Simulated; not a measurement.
{"material": "amorphous Sb₅₂S₄₈", "family": "selector and phase-change alloys", "design": {"base": "Sb", "second": "S", "second_percent": 48, "third": null, "third_percent": 0, "fourth": null, "fourth_percent": 0}, "nominal_atomic_percent": {"S": 48.0, "Sb": 52.0}, "method": "One cell of this glass, which learned potentials quenched from the melt and DFT then relaxed. One cell's values scatter about the glass's. The melts were cooled under a load, which was chosen to bring six trial glasses near their measured densities. So fast a quench leaves more disorder than a real glass has, and the composition may really crystallise or unmix. VASP then calculated the cells in r²SCAN+rVV10 at one k-point, without spin. A cell counts as relaxed if no force is over 0.15 eV/Å. A learned potential proposes how the ions follow a strain or a field, and directions in which it slides are pinned. That can leave one cell's modulus a fifth too high. The moduli are Voigt's averages, an upper bound. Neighbours are counted within 0.4 Å of the sum of their covalent radii but not across four-membered rings, and their means are over the atoms. The mean bond length averages each kind of bond's median. The formation energy is from the elements' crystals and molecules, whose runs had their own cutoff and k-meshes, with no correction. The electrons' responses are plain r²SCAN's. The spectrum is of independent electrons on a finer mesh, with the empty bands raised by HSE06's shift. Tauc's line is fitted where α is 100,000 to 400,000 per cm. The index is at 1550 nm, from that spectrum alone. The index leaves out the defects' absorption, below the Tauc gap or under 0.25 eV in r²SCAN. A nearly gapless cell's index can be a fifth from the others'.", "check_against_measurements": {"summary": "Against measurements on chalcogenide films and glasses, this method's mean error, and its root-mean-square error in a change, were: density 3% low and 4% (32 cases, and 1 with no value); Young's modulus 14% low and 20% (32 cases); index 7% high and 11% (18 cases); dielectric constant κ 4% high and 24% (8 cases, and 2 with no value); Tauc gap 22% low and 29% (27 cases). Over amorphous materials of all sorts, they were 1% high and 2% for 50 bond lengths, and 1% high and 13% for 53 coordination numbers. Between like materials the Tauc gap did no better than predicting no change. There were too few cases to judge dielectric constant κ. No formation energy or thermal conductivity was compared.", "properties": {"density": {"bar": "met", "least_change_taken_as_resolved": "10%"}, "Young's modulus": {"bar": "missed, with an error in a change of 20%, against a bar of 13% and 44% for predicting no change", "least_change_taken_as_resolved": "22%"}, "refractive index": {"bar": "missed, with an error in a change of 11%, against a bar of 3.5% and 22% for predicting no change", "least_change_taken_as_resolved": "13%"}, "mean bond length": {"bar": "missed, with an error in a change of 2.7% among films, against a bar of 2% and 22% for predicting no change", "least_change_taken_as_resolved": "4%"}, "mean coordination number": {"bar": "missed, with an error in a change of 13% (15% among films), against a bar of 10% and 69% for predicting no change", "least_change_taken_as_resolved": "17%"}}, "failed": {"Tauc gap, between like materials": "an error in a change of 29%, against a bar of 9% and 24% for predicting no change"}}, "atoms_in_the_cell": {"S": 48, "Sb": 52}, "density_g_per_cm3": 4.494, "youngs_modulus_gpa": 21.991, "mean_coordination": 2.54, "mean_bond_length_angstrom": 2.594, "formation_energy_ev_per_atom": -0.117, "refractive_index": 3.469, "tauc_gap_ev": 0.947, "bulk_modulus_gpa": 16.815, "shear_modulus_gpa": 8.577, "electronic_dielectric_constant": 11.05, "hse06_gap_between_levels_at_gamma_ev": 1.034, "failures": [], "structure_from_the_learned_potential": {"cubic_cell_side_angstrom": 14.256, "positions_angstrom": {"S": [[4.896, 14.02, 3.341], [1.776, 6.392, 0.139], [4.03, 1.332, 6.666], [5.108, 7.751, 0.444], [6.946, 13.183, 13.136], [8.512, 4.819, 6.076], [0.563, 12.25, 10.843], [4.46, 7.364, 9.102], [5.272, 4.581, 7.468], [7.965, 3.31, 9.314], [10.03, 4.12, 12.067], [3.933, 11.71, 11.557], [6.691, 6.621, 3.54], [7.581, 0.068, 7.861], [10.748, 12.292, 7.072], [7.107, 8.3, 6.713], [12.746, 5.428, 5.441], [12.101, 13.745, 1.619], [2.73, 12.343, 6.492], [13.337, 4.053, 2.163], [11.282, 10.665, 3.328], [4.48, 1.389, 12.182], [7.563, 5.065, 0.436], [10.082, 2.532, 1.319], [13.703, 10.79, 5.972], [2.22, 3.735, 9.451], [14.091, 1.907, 5.376], [9.842, 14.083, 4.406], [5.667, 10.45, 3.957], [10.708, 9.093, 8.874], [5.25, 3.193, 4.014], [11.199, 7.374, 12.139], [7.161, 6.305, 11.397], [12.952, 0.519, 9.151], [3.479, 2.469, 1.136], [4.234, 11.314, 0.929], [6.924, 1.639, 1.003], [1.479, 13.497, 1.79], [1.752, 9.812, 8.659], [11.906, 7.933, 1.298], [10.145, 5.537, 3.041], [10.898, 5.783, 8.787], [14.091, 9.091, 12.825], [1.465, 6.945, 6.639], [2.89, 7.695, 3.377], [10.873, 2.611, 7.176], [1.896, 4.356, 4.368], [13.784, 5.108, 11.385]], "Sb": [[4.76, 11.484, 7.74], [8.738, 10.35, 3.716], [4.963, 9.128, 5.916], [7.476, 10.885, 13.874], [1.076, 1.532, 12.364], [7.393, 13.714, 10.272], [1.778, 10.074, 6.194], [8.664, 7.033, 4.958], [0.398, 4.139, 6.355], [12.276, 7.481, 9.907], [12.32, 3.764, 8.92], [10.776, 2.153, 10.729], [1.092, 0.076, 9.704], [3.37, 1.615, 4.241], [11.998, 11.224, 8.884], [1.753, 4.301, 11.876], [7.411, 10.873, 9.798], [5.61, 9.914, 11.833], [4.808, 0.486, 0.313], [12.023, 13.073, 3.963], [1.993, 7.418, 9.036], [11.817, 3.968, 0.221], [6.802, 12.746, 6.157], [4.493, 13.871, 10.39], [13.11, 6.691, 13.513], [3.63, 6.072, 1.579], [12.518, 1.465, 12.925], [9.352, 10.102, 11.789], [3.4, 6.155, 5.216], [8.641, 0.808, 13.674], [10.031, 12.824, 0.654], [13.925, 7.692, 2.859], [12.554, 10.252, 0.229], [1.203, 1.556, 1.092], [7.638, 3.876, 11.753], [10.625, 12.57, 11.09], [8.306, 3.902, 2.459], [13.111, 12.713, 12.593], [2.067, 9.54, 14.15], [3.598, 11.951, 3.247], [12.301, 8.996, 4.979], [8.21, 13.052, 2.887], [8.809, 10.687, 6.67], [12.333, 0.752, 6.718], [4.731, 5.959, 11.142], [7.603, 5.51, 8.263], [4.67, 3.349, 9.62], [6.131, 2.499, 6.223], [11.721, 3.739, 3.998], [2.452, 12.442, 13.784], [7.356, 7.386, 1.269], [0.482, 10.359, 2.15]]}}, "structure_relaxed_by_dft": {"cubic_cell_side_angstrom": 14.273, "positions_angstrom": {"S": [[4.787, 13.86, 3.33], [1.839, 6.362, 0.363], [4.127, 1.244, 6.689], [5.265, 7.575, 0.459], [7.02, 13.135, 13.163], [8.537, 4.658, 6.095], [0.595, 12.316, 10.779], [4.44, 7.315, 9.136], [5.383, 4.55, 7.527], [7.985, 3.261, 9.388], [9.999, 4.195, 12.15], [3.912, 11.994, 11.714], [6.754, 6.671, 3.64], [7.67, 0.105, 7.92], [10.763, 12.27, 7.063], [7.144, 8.357, 6.936], [12.769, 5.494, 5.603], [12.061, 13.501, 1.498], [2.633, 12.36, 6.442], [13.302, 4.204, 2.296], [11.259, 10.506, 3.283], [4.496, 1.427, 12.186], [7.228, 4.637, 0.602], [10.32, 2.422, 1.355], [13.576, 10.397, 6.115], [2.338, 3.749, 9.169], [14.028, 1.939, 5.433], [9.934, 13.962, 4.316], [5.744, 10.441, 4.318], [10.525, 9.024, 8.693], [5.34, 3.078, 4.033], [11.295, 7.444, 12.025], [7.168, 6.296, 11.421], [12.889, 0.505, 9.158], [3.783, 2.446, 1.099], [4.48, 11.089, 1.211], [7.19, 1.251, 1.461], [0.923, 0.164, 1.613], [1.882, 9.907, 8.667], [12.359, 7.718, 1.02], [10.175, 5.709, 3.099], [10.769, 5.671, 8.758], [14.225, 9.348, 12.44], [1.448, 6.997, 6.761], [3.073, 7.823, 3.541], [10.671, 2.372, 7.189], [1.958, 4.412, 4.474], [13.605, 5.041, 10.858]], "Sb": [[4.659, 11.671, 7.821], [8.791, 10.155, 3.817], [4.988, 9.147, 6.293], [7.424, 10.768, 13.832], [0.959, 1.753, 12.282], [7.479, 13.742, 10.337], [1.736, 10.019, 6.2], [8.858, 6.837, 4.935], [0.383, 4.112, 6.427], [12.183, 7.453, 9.725], [12.214, 3.634, 8.849], [10.785, 2.187, 10.908], [1.036, 0.153, 9.665], [3.44, 1.509, 4.287], [11.913, 11.071, 8.858], [1.567, 4.44, 11.426], [7.25, 10.889, 9.783], [5.42, 10.062, 11.828], [4.5, 0.245, 0.129], [12.097, 12.872, 3.855], [1.976, 7.506, 9.128], [11.652, 4.312, 0.417], [6.751, 12.87, 6.215], [4.553, 13.964, 10.359], [13.475, 7.055, 13.176], [3.733, 6.094, 1.756], [12.522, 1.851, 13.201], [9.174, 9.87, 11.67], [3.418, 6.218, 5.379], [8.724, 0.66, 13.883], [9.944, 12.551, 0.693], [0.091, 7.747, 2.54], [12.759, 10.505, 14.059], [1.353, 2.471, 0.901], [7.625, 3.865, 11.818], [10.513, 12.351, 11.089], [8.226, 3.317, 2.413], [13.082, 12.915, 12.431], [2.401, 10.495, 14.267], [3.705, 11.664, 3.449], [12.437, 8.706, 4.719], [8.21, 12.843, 2.968], [8.712, 10.738, 6.741], [12.262, 0.66, 6.711], [4.723, 6.023, 11.246], [7.79, 5.486, 8.295], [4.745, 3.379, 9.663], [6.237, 2.452, 6.268], [11.657, 3.895, 4.103], [1.833, 13.365, 13.823], [7.478, 7.01, 1.314], [0.393, 10.622, 2.013]]}}, "run_times": ["melt and quench on a learned NEP in LAMMPS, and an anneal on PET-MAD-S 1.6, 6 runs (100 atoms): 863 to 1,186 s each on 4 vCPUs (AMD EPYC).", "r²SCAN+rVV10 relaxation in VASP, 6 runs (100 atoms): 772 to 1,728 s each on 16 vCPUs (AMD EPYC, Intel Xeon).", "r²SCAN response to a field in VASP, 3 runs (100 atoms): 3,052 to 7,864 s each on 16 vCPUs (AMD EPYC).", "r²SCAN+rVV10 elastic constants in VASP, 5 runs (100 atoms): 814 to 1,190 s each on 16 vCPUs (AMD EPYC, Intel Xeon).", "HSE06 levels in VASP, 4 runs (100 atoms): 195 to 302 s each on 16 vCPUs (AMD EPYC).", "r²SCAN optical spectrum in VASP, 4 runs (100 atoms): 480 to 749 s each on 16 vCPUs (AMD EPYC, Intel Xeon).", "r²SCAN response to a field in VASP, with no result: 5,568 s on 16 vCPUs (AMD EPYC).", "r²SCAN+rVV10 elastic constants in VASP, with no result: 1,387 s on 16 vCPUs (AMD EPYC).", "r²SCAN+rVV10 force constants in VASP (100 atoms): 406 s on 16 vCPUs (Intel Xeon)."]}